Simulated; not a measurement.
{"formula": "Rb3Sb", "space_group": "P6_3/mmc", "property": "refractive index and optical absorption", "method": {"name": "r²SCAN+rVV10 by independent particles, moved to HSE06's gap, without excitons, local fields, phonons or spin–orbit coupling", "program": "dft", "known_error": "In our tests on 54 crystals with direct gaps over 1.2 eV, it missed the refractive index measured below the gap by 3% on average, while Abbe numbers were about a quarter too high, and absorption near the edge was often only half the measured."}, "notes": ["If p, d or f levels of Sb form a band edge, spin–orbit coupling mixes them, which can shrink the spread between polarisations."], "caution": "Some of these results are doubtful; see the notes after them.", "structure": {"cell": {"a": 6.306, "c": 11.124}, "sites": [["Rb", "2b", 0, 0, 0.25], ["Rb", "4f", "1/3", "2/3", 0.5837], ["Sb", "2c", "1/3", "2/3", 0.25]], "relaxed_in": "r²SCAN+rVV10", "starting_structure": "a calculated one from the Materials Project"}, "values": {"refractive_index_at_long_wavelengths": 2.56, "electronic_permittivity": 6.57, "refractive_index_at_589_nm": 2.39, "refractive_index_at_589_nm_by_polarisation": {"across c": 2.01, "along c": 3.02}, "birefringence_at_long_wavelengths": 0.172, "birefringence_at_589_nm": 1.015, "abbe_number": null, "onset_of_direct_absorption_at_1_per_μm_eV": 0.86, "onset_above_band_gap_eV": 0.21, "onset_of_direct_absorption_at_10_per_μm_eV": 1.84, "direct_absorption_at_589_nm_per_μm": 28, "efficiency_of_an_ideal_solar_cell_0.5_μm_thick_by_direct_absorption_percent": 18.2}, "ground_state": {"method": "r²SCAN+rVV10", "program": "dft", "energy_above_hull_meV_per_atom": 0, "magnetic_order": "none"}, "notes_on_the_results": {"notes": ["Every transition is moved up by 0.21 eV, which makes the least direct gap 0.77 eV, as in HSE06. The band gap in HSE06 is 0.65 eV, and without phonons nothing is absorbed between the two.", "The transition across r²SCAN+rVV10's least direct gap, at Γ, is allowed: its Kane energy 2|p|²/m is 1.32 eV, as a mean over polarisations (0.00 across c and 4.0 along c).", "Some polarisation reaches 1 per μm at 0.78 eV, and at 0.99 eV all of them do, a spread of 0.21 eV. By axis, it is first reached at 0.99 eV across c and 0.78 eV along c.", "Up to 8 eV, the mean ε₂, smoothed, has peaks of 7.1 at 2.0 eV, 8.0 at 2.8 eV, 7.2 at 3.6 eV and 2.7 at 6.5 eV.", "Light of 589 nm lies above the direct gap, so the index there is the real part of a complex one, which we haven't tested and which can change fast with the wavelength. The mean index doesn't rise from 656 nm to 486, where it is 3.33 and 2.50, so it has no Abbe number.", "Sunlight (AM1.5G) offers 61.1 mA/cm² above the band gap of 0.65 eV, of which a film 500 nm thick on a mirror, with no reflection at its front, absorbs 52.8 by direct transitions. With only the radiative loss of a perfect absorber with that gap, a film's efficiency would be 18.2%.", "Spin–orbit coupling, which is left out, narrows the least direct gap by 0.12 eV, and may move the onsets by as much.", "The onsets share the error of HSE06's gap. In our tests on 27 semiconductors to which it gave under 1 eV, HSE06 missed the measured gap by 0.2 eV on average.", "The remaining notes are on the crystal's structure and ground state.", "In r²SCAN+rVV10, a gap as narrow as this crystal's is often half the real one, or less."]}, "run_times": {"this_property": ["HSE06 single point with band energies (8 atoms, 75 k-points, bands at 6 k-points): 39 s on 16 vCPUs (AMD EPYC).", "r²SCAN+rVV10 single point with independent-particle optics, 2 runs (8 atoms, 144 k-points): 24 s (1 k-point for the optics, 16 empty bands) and 5.0 min (63 empty bands) on 4 vCPUs (AMD EPYC).", "Together these used 32 vCPU-minutes."]}}